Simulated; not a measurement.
{"formula": "Y2Zn5Al3", "space_group": "Ibam", "property": "optical response and colour of a metal", "method": {"name": "r²SCAN", "program": "dft", "known_error": "In our tests on 21 metals, its reflectance near 633 nm missed the measured one by 4 percentage points in the median, but by 19 to 28 in copper, TiN and AuAl₂, and in an earlier test by 38 in VN."}, "notes": ["The spectrum is that of independent particles, without local fields or spin–orbit coupling. The free electrons' damping isn't calculated, but taken as 0.1 eV. The transitions between bands are smeared by 0.1 eV, and their lifetimes, which would smooth peaks and dips, are left out.", "A reflectance is a flat surface's at normal incidence, and the colour is that of its mirror reflection in daylight. They and ε are means over polarisations. The film is free-standing and has that mean ε, and the sunlight is AM1.5G. The sphere is far smaller than the wavelength, and a value for a range is a mean over photon energy. The dip is the lowest clear local minimum from 390 to 750 nm, and its place is only rough.", "The lowest plasmon is taken as the first energy at which ε₁ rises through zero with an ε₂ under 2, or under 5 if that zero is sharp. The strongest peak of energy loss can lie far higher. Over 8 eV ε₁ often grazes zero, so the plasmon can be many eV wide, and another zero could have counted. Its energy hasn't been tested against measurement."], "structure": {"cell": {"a": 10.612, "b": 11.703, "c": 5.848}, "sites": [["Y", "8j", 0.2463, 0.1247, 0], ["Zn", "4a", 0, 0, 0.25], ["Zn", "8g", 0, 0.2586, 0.25], ["Zn", "8j", 0.1404, 0.3751, 0], ["Al", "4b", 0.5, 0, 0.25], ["Al", "8j", 0.1319, 0.8716, 0]], "relaxed_in": "r²SCAN", "starting_structure": "a calculated one from the Alexandria database"}, "values": {"unscreened_plasma_energy_of_free_electrons_eV": 5.36, "least_unscreened_plasma_energy_over_polarisations_eV": 5.18, "polarisation_of_plasmon_and_onset": "none, as they are those of the mean ε", "lowest_plasmon_eV": 13.49, "interband_onset_eV": null, "reflectance_percent": {"450 nm": 52, "550 nm": 52, "633 nm": 52, "650 nm": 53}, "permittivity_at_633_nm": {"ε1": 1.0, "ε2": 19}, "dip_in_reflectance": {"wavelength_nm": 600, "reflectance_percent": 51}, "interband_ε2": {"0.5 eV": 34, "0.75 eV": 20, "1 eV": 21, "1.25 eV": 18, "1.5 eV": 21, "2 eV": 19, "3 eV": 19, "5 eV": 6.8}, "colour_CIELAB": {"L*": 78, "a*": -1, "b*": 0, "C*": 1}, "sunlight_absorbed_by_an_opaque_piece_percent": 41, "daylight_through_a_10_nm_film_percent": 22, "width_of_hyperbolic_range_eV": 0.0, "absorption_of_a_small_sphere_in_water_um2_per_um3": {"400 to 700 nm": 13, "700 to 1350 nm": 6.4}, "mean_interband_ε2_from_800_to_2500_nm": 21}, "ground_state": {"method": "r²SCAN", "program": "dft", "energy_above_hull_meV_per_atom": 28, "magnetic_order": "none"}, "notes_on_the_results": {"notes": ["The free electrons' plasma energy is 5.36 eV (5.6 along a, 5.3 along b and 5.2 along c). The mean ε₁ first rises through zero at 1.42 eV, but with an ε₂ of 20 that is too damped to count as a plasmon. The lowest zero that is sharp, or has little loss, is the plasmon at 13.49 eV.", "The mean ε₂ of the transitions between bands is already over 1 at 0.3 eV, the lowest energy that is looked at, so no onset is given. A clear window, in which it stays under 1 just above the plasmon, is looked for only where the plasmon lies under 5 eV.", "At 633 nm, by axis, ε is −0.24 + 19i along a, 1.6 + 19i along b and 1.6 + 19i along c.", "The absorption of a small sphere of it in water has no strong, clear peak between 0.5 and 5 eV, but rises to 64 μm² per μm³ by 5 eV. The sphere's plasmon needs ε₁ near −3.5 and a small ε₂.", "From 1.50 eV to 2.02 eV, ε₁ is negative for one polarisation and positive for another, and that is the widest of several such stretches. But to count as hyperbolic it has to be larger in size than ε₂ in both, and no such range is 0.05 eV wide. Within that stretch it comes nearest at 1.64 eV, where ε is 0.07 + 21i along a, 1.5 + 22i along b and −1.1 + 22i along c."]}, "run_times": {"this_property": ["r²SCAN single point with independent-particle optics (20 atoms, 160 k-points, 80-point k-mesh for the optics, 219 bands, k·p interpolation between the k-points): 41 s on 16 vCPUs (AMD EPYC)."]}}